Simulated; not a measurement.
{"step": "SiH(CH3)3* → Si(CH3)3* + H*", "covered_by": "Cl*, 9 in the cell, or 8.0 a nm²", "face": "Mo(110)", "about": "Part of a network of reactions for the thermal atomic layer deposition of Mo on itself. The slab was cut from the crystal at rev-vdW-DF2's lattice (a = 3.149 Å), and is 6.7 Å thick, with its lowest 50% of atoms held. In rev-vdW-DF2's tests of this slab with Cl, CO and an adatom, a finer k-mesh than the energies' moved an energy of adsorption by up to 0.03 eV (1.5%), a wider cell (where the site was the same) by 0.02 eV (0.8%), and more held layers by 0.02 eV (0.9%), where the percentages are of those energies' mean size. ", "method": "Plane-wave PAW DFT in our DFT code. rev-vdW-DF2 made the structures and vibrations, from starts that learned potentials proposed, and r²SCAN+rVV10, optB88-vdW and RPBE are single points on those structures. optB88-vdW is close kin to rev-vdW-DF2, so their agreement shows little. RPBE has no dispersion, so it binds large fragments too weakly, to the slab and to each other. A star marks what is adsorbed. Energies are electronic, with no zero-point energy unless they say so. PET-MAD ran with D3 dispersion. The slab is Mo64, with its lowest 32 atoms held, in a cell of 1.12 nm² by 25 Å, with a dipole correction. Its k-mesh is 2×2 shifted for structures and 3×3 for energies, which are extrapolated from a Gaussian smearing of 0.2 eV. Each energy had a search for lower electronic states. rev-vdW-DF2's also tested for a magnet, and the other methods have spin only where it found one. In a bond or a structure the slab's atoms are marked (s) and the layer's (l), and z is from the slab's highest atom under the layer alone. Atoms count as bonded within 1.22 times the sum of their covalent radii plus 0.1 Å, and hollows of different stacking aren't told apart. Wavenumbers are with the slab held still, so by the reduced mass the stretch of a bond to one of its atoms is too low, by up to about half where that atom is much the lighter. The layer is held still too, so the stretch of a heavy atom's bond to one of its light atoms can be several times too low. The layer's copies are spectators, and whatever the equation names is added to them. Every structure has that same count, which stay whole on the slab but are arranged anew, and its energy is taken against the layer alone, as its own search arranged it, which needn't be the lowest way. What is added can squeeze the spectators into the rest of a small cell, which can cost more than on a wide face at this coverage. Only a metal atom that is added, bare or in a complex, may bond to spectators, and not if one of its ligands is their like. Any other bond to one counts as another species, and so as another step. Whether such a layer would form, or last at a process's temperature, isn't tested here. Each reactant and product is at its lowest found, in a cell of its own with the whole layer. But SiH(CH3)3* was sought by landing the free molecule, so a lower form may lie behind a barrier. A path may pass through such a form, and the values still count from the given one.", "the_layer_alone_in_rev-vdW-DF2": {"copies_by_their_bonds": {"Cl to 3 Mo": 8, "Cl to 4 Mo": 1}}, "search": "The learned potential PET-MAD began 18 scans and 40 guesses with the bonds half made, tried tops in 112 further arrangements of the spectators, and refined the lowest. DFT tried 3 of its lowest paths, and a lower one may exist. Moves between sites, of the spectators too, are taken to be faster than the step.", "known_errors": ["Against 15 barriers of small molecules on Ru, Rh, Ir and NiAl, derived from measurements (three are those of functionals that match molecular beams, one of them RPBE), the mean absolute error was 0.41 eV (46% of the mean size) in rev-vdW-DF2, 0.50 (55%) in r²SCAN+rVV10, 0.35 (39%) in optB88-vdW and 0.16 (18%) in RPBE. On average rev-vdW-DF2 put the 7 from the gas 0.56 eV (77%) too low, the 5 splittings on the surface 0.29 eV (31%) too low and the 3 recombinations 0.28 eV (22%) too high. In rev-vdW-DF2, 29 differences between them of over 0.2 eV (0.87 on average) were 58% off, and 86% had the right sign. So rev-vdW-DF2 missed our pass mark (0.2 eV and 25%, with differences under 50% off and 85% right in sign). RPBE met it. Trends between faces are barely tested. No measured case had a halogen, a precursor or a large ligand, or was on Mo or a silicide.", "That check is of clean faces. Among spectators only two values were checked, water's binding among O on Ru and CO's barrier to burning among O on Rh (with 0.44 of a layer, against the measured 0.5), and the mean absolute error was 0.18 eV (20% of the mean size) in rev-vdW-DF2, 0.33 (37%) in r²SCAN+rVV10, 0.18 (21%) in optB88-vdW and 0.27 (30%) in RPBE. These are too few for a pass.", "A lower arrangement may exist. A fragment that is no step's reactant has seldom had such a start.", "Of 161 random states and tops on covered faces, a search twice as long from another seed found one lower by over 0.1 eV for 29 (18%), by 1.12 eV at most, and only a higher one for 25. It found one for 1 of the 2 that had none.", "In 14 random cases with no spin in the narrower cells, VASP's r²SCAN+rVV10 gave the saddles' heights over their two ends within 0.008 eV of this program's on average (1.0% of their mean size), and 0.04 eV at worst."], "outcome": "The top is a saddle that was converged on DFT's forces, with a negative curvature along its mode. DFT relaxations from its two sides gave the structures before and after it. Those could stop at 0.05 eV/Å, so either may be a shelf and no true minimum.", "top_above_the_reactants_eV": {"covered": {"rev-vdW-DF2": 0.66, "r²SCAN+rVV10": 0.58, "optB88-vdW": 0.79, "RPBE": 1.65, "range": "1.07 eV, 116% of their mean size (0.21 eV without RPBE)"}}, "top_above_the_free_molecule_eV": {"covered": {"rev-vdW-DF2": 0.3, "r²SCAN+rVV10": 0.19, "optB88-vdW": 0.3, "RPBE": 1.91, "range": "1.72 eV, 255% of their mean size (0.11 eV without RPBE)", "signs": "agree"}}, "rates": {"about": "By transition-state theory, at kT/h over the highest in free energy of the top and the two sides, with no tunnelling, diffusion or count of equivalent paths. Where two fragments meet, a constant is per site, and is to be multiplied by both coverages. The adsorbate's atoms vibrate harmonically on a rigid slab, with imaginary modes and those under 50 cm⁻¹ raised to that, which understates the entropy of what is loosely bound. They leave out the layer's own vibrations and the entropy of its arrangements. The products apart have no energy here, so no rise to them is counted.", "°C": [200, 300, 400], "forward": {"rev-vdW-DF2_zero_point_change_to_the_top_eV": -0.05, "rev-vdW-DF2_prefactor_over_the_top_at_300_°C_per_s": "2.7e+11", "log10_rate_constant_per_s": {"rev-vdW-DF2": [4.9, 6.1, 6.9], "r²SCAN+rVV10": [5.7, 6.7, 7.4], "optB88-vdW": [3.5, 4.9, 5.9], "RPBE": [-5.7, -2.7, -0.6], "range": [11.4, 9.4, 8.0], "range_without_RPBE": [2.2, 1.8, 1.5]}}, "from_the_gas": {"about": "Of an ideal gas that is trapped at every collision, and then either leaves or takes this step, on 15 sites a nm². It assumes a free way to where the path begins, which may be a ready hole in the layer, so the real chance may be orders of magnitude lower.", "collisions_per_site_and_s_at_10_Pa": [9400.0, 8500.0, 7900.0], "log10_chance_per_collision_if_the_way_in_is_free": {"rev-vdW-DF2": [-7.6, -6.9, -6.4], "r²SCAN+rVV10": [-6.5, -6.0, -5.6], "optB88-vdW": [-7.6, -6.9, -6.4], "RPBE": [-24.8, -21.1, -18.5], "range": [18.3, 15.1, 12.9], "range_without_RPBE": [1.1, 0.9, 0.8]}}}, "in_rev-vdW-DF2": {"apart": {"SiH(CH3)3*": "it lies clear of the slab", "H*": "H to 3 Mo"}, "along_the_path": {"before": {"eV_against_the_top_on_the_structures_mesh": -0.41, "parting_Si5–H6_Å": 1.51, "bonded": "it lies clear of the slab"}, "top": {"eV_against_the_top_on_the_structures_mesh": 0.0, "parting_Si5–H6_Å": 1.89, "bonded": "Si to 1 Mo; H to 2 Mo"}, "after": {"eV_against_the_top_on_the_structures_mesh": -0.31, "parting_Si5–H6_Å": 2.8, "bonded": "Si to 1 Mo; H to 3 Mo"}}, "at_the_top": {"bonds_to_the_slab_Å": {"Si5–Mo(s)": [3.03], "H6–Mo(s)": [1.86, 2.02]}, "own_bonds_Å": {"C1–Si5": 1.9, "Si5–H6": 1.89, "Si5–C7": 1.9, "Si5–C11": 1.88}, "bader_charge_e": -0.13, "bader_charges_e": {"C1": -0.69, "Si5": 2.3, "C7": -0.69, "C11": -0.71}, "work_function_eV": {"the_layer_alone": 4.59, "with_it": 4.24}, "wavenumbers_cm-1": "313i 60 87 97 102 135 153 171 179 199 266 280 294 602 655 666 704 723 737 813 826 837 935 1226 1231 1244 1388 1397 1400 1403 1407 1417 1436 2926 2938 2940 3011 3016 3035 3047 3063 3080", "to_the_nearest_spectators_Å": ["H14–Cl(l) 2.56", "H12–Cl(l) 2.59", "H14–Cl(l) 2.84"], "structure_Å": "C1 0.00 0.00 3.67; H2 0.16 0.15 4.75; H3 -0.98 0.42 3.41; H4 -0.03 -1.08 3.49; Si5 1.47 0.79 2.78; H6 0.79 0.02 1.20; C7 1.75 2.53 3.50; H8 1.44 3.36 2.86; H9 1.18 2.59 4.44; H10 2.82 2.66 3.73; C11 2.93 -0.24 3.38; H12 2.81 -1.32 3.21; H13 2.92 -0.08 4.48; H14 3.91 0.07 3.01; Mo(s) 0.69 1.34 -0.10; Mo(s) 1.48 -1.17 -0.28; Cl(l) 4.70 2.10 1.66; Cl(l) 1.30 -2.75 1.67; Cl(l) 5.33 -1.96 1.64"}}, "notes": ["The clean face's top is no saddle.", "In RPBE the reactant lies above the free molecule at this structure, so barriers and rates from that state mean little there."], "doubts": ["Some of these results are doubtful; see the notes after them."], "notes_on_the_results": {"doubts": ["In rev-vdW-DF2 2 of 5 starts of SiH(CH3)3* on the clean face didn't stay as they were. The lowest of those became Si(CH3)3* + H*, 1.54 eV below the given state, which may be short-lived.", "On PET-MAD 35 of 112 starts of SiH(CH3)3* on the clean face broke up, so it may split as it lands. Its state is only the lowest that stayed whole."]}, "run_times": ["a search for a fragment's layers with the learned potential PET-MAD (80 atoms): 1,005 s on 16 vCPUs (AMD EPYC).", "anneals by molecular dynamics, and relaxations with a learned potential, and not DFT (73 atoms): 76 s on one shared H100.", "relaxations with a learned potential, and not DFT (73 atoms): 2 s on one shared H100.", "rev-vdW-DF2 relaxation of a slab in our DFT code, 5 runs (73 atoms): 45 to 73 s each on 16 vCPUs (AMD EPYC).", "rev-vdW-DF2 single point on a slab in our DFT code, with a search for lower electronic states, 4 runs (73 to 87 atoms): 20 to 432 s each on 16 vCPUs (AMD EPYC).", "a search for a fragment's poses with the learned potential PET-MAD (78 atoms): 502 s on 16 vCPUs (Intel Xeon).", "a search for a step's saddles with the learned potential PET-MAD, 2 runs (78 to 87 atoms): 1,177 to 1,932 s each on 16 vCPUs (Intel Xeon).", "a search for a fragment's poses among spectators with the learned potential PET-MAD (87 atoms): 548 s on 16 vCPUs (Intel Xeon).", "rev-vdW-DF2 search for a saddle and its ends in our DFT code, with the learned potential PET-MAD choosing the steps (87 atoms): 1,108 s on 16 vCPUs (AMD EPYC).", "r²SCAN+rVV10 single point on a slab in our DFT code, with a search for lower electronic states, 2 runs (73 to 87 atoms): 122 to 224 s each on 16 vCPUs (AMD EPYC).", "optB88-vdW single point on a slab in our DFT code, with a search for lower electronic states, 2 runs (73 to 87 atoms): 48 to 65 s each on 16 vCPUs (AMD EPYC).", "RPBE single point on a slab in our DFT code, with a search for lower electronic states, 2 runs (73 to 87 atoms): 36 to 60 s each on 16 vCPUs (AMD EPYC, Intel Xeon).", "rev-vdW-DF2 force constants of an adsorbate by finite differences in our DFT code, 3 runs (87 atoms): 461 to 744 s each on 16 vCPUs (AMD EPYC, Intel Xeon)."]}